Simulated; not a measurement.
{"formula": "ZrTiFe2Ir2Al2", "space_group": "P-4m2", "property": "relaxed structure and formation energy", "method": {"name": "r²SCAN", "program": "dft", "known_error": "On alloys and other crystals with few anions or none in our tests, it missed measured formation enthalpies by 0.05 eV per atom and volumes by 1.5% on average. Its competing phases and elements may have used any of our builds. Put on one zero, their energies agreed within 0.13 meV per atom in nine of ten, but about one magnetic run in fifty ended in another state."}, "notes": ["A learned potential took the relaxation's first steps, and DFT finished it. No distortion of lower symmetry was looked for, except any that an order of spins or orbitals brings, so the crystal may be unstable against one.", "The values with spin–orbit coupling rest on a further run, with no atom moved. All the others leave it out.", "The hull is built from a list of measured and predicted phases of these elements, in the same method. Most of those were relaxed by a learned potential and then loosely by DFT, which in a few left the potential's cell as it was.", "In our tests the cohesive energies of 22 transition metals missed by 0.4 eV per atom on average, and a compound carries its elements' errors in proportion.", "A label such as Al1 counts that element's sites, in the structure's order.", "Our list of phases has no other structure of this formula, so none was compared.", "r²SCAN puts the magnetic metals Cr, Fe and Co too low in energy beside many of their compounds, so one that has been made can seem unstable, most of all where that element is among its competing phases. In our tests, the formation energies of CoSb, Co₂P, Zr₂Co, HfCo₂, FeGe, FeSi and Cr₃Si lay about 0.1 to 0.2 eV per atom above measured ones, but those of Pt's alloys with Cr or Fe (CrPt₃, FePt, FePt₃ and Fe₃Pt) lay about as far below.", "In an intermetallic compound, boride, carbide or silicide of a transition metal, the gap in r²SCAN can be too wide as well as too narrow."], "caution": "Some of these results are doubtful; see the notes after them.", "values": {"formation_energy_eV_per_atom": -0.705, "energy_above_hull_meV_per_atom": 74, "cohesive_energy_eV_per_atom": 5.85, "band_gap_eV": 0.55, "gap_is_direct": false, "least_direct_gap_eV": 0.58, "density_g_per_cm3": 10.25, "volume_Å3_per_atom": 13.96, "magnetic_order": "none", "formation_energy_with_spin_orbit_eV_per_atom": -0.699, "band_gap_with_spin_orbit_eV": 0.51, "least_direct_gap_with_spin_orbit_eV": 0.55, "dimensions_of_bonding": 3, "is_polar": false, "nearest_neighbours_Å": {"Fe–Al": 2.59, "Ir–Al": 2.59, "Ti–Fe": 2.59, "Ti–Ir": 2.59, "Zr–Fe": 2.67}, "neighbours": {"Zr": "4 Fe at 2.67 Å, 4 Ir at 2.67 Å and 6 Al (4 at 3.03 and 2 at 3.04 Å)", "Ti": "4 Ir at 2.59 Å, 4 Fe at 2.59 Å and 6 Al (4 at 3.03 and 2 at 3.04 Å)", "Fe": "2 Ti at 2.59 Å, 4 Al (2 at 2.59 and 2 at 2.67 Å), 2 Zr at 2.67 Å and 5 Ir (1 at 2.91 and 4 at 3.03 Å)", "Ir": "2 Ti at 2.59 Å, 4 Al (2 at 2.59 and 2 at 2.67 Å), 2 Zr at 2.67 Å and 5 Fe (1 at 2.91 and 4 at 3.03 Å)", "Al1": "4 Fe at 2.67 Å, 4 Ir at 2.67 Å, 4 Zr at 3.03 Å and 2 Ti at 3.04 Å", "Al2": "4 Ir at 2.59 Å, 4 Fe at 2.59 Å, 4 Ti at 3.03 Å and 2 Zr at 3.04 Å"}, "lowest_mixture_of_other_formulas": [{"formula": "TiFeIrAl", "space_group": "F-43m", "share_of_atoms": 0.5, "formation_energy_eV_per_atom": -0.789, "structure_is_from": "Alexandria"}, {"formula": "ZrIrAl", "space_group": "Pnma", "share_of_atoms": 0.375, "formation_energy_eV_per_atom": -1.024, "structure_is_from": "Alexandria"}, {"formula": "Fe", "share_of_atoms": 0.125}], "energy_above_that_mixture_meV_per_atom": 74}, "structure": {"cell": {"a": 4.284, "c": 6.086}, "sites": [["Zr", "1a", 0, 0, 0], ["Ti", "1c", 0.5, 0.5, 0.5], ["Fe", "2g", 0, 0.5, 0.2607], ["Ir", "2g", 0, 0.5, 0.7392], ["Al", "1b", 0.5, 0.5, 0], ["Al", "1d", 0, 0, 0.5]], "relaxed_in": "r²SCAN", "before_relaxation": {"source": "a calculated one from the Open Quantum Materials Database", "space_group": "P-4m2", "cell": {"a": 4.303, "c": 6.121}, "sites": [["Zr", "1a", 0, 0, 0], ["Ti", "1c", 0.5, 0.5, 0.5], ["Fe", "2g", 0, 0.5, 0.2614], ["Ir", "2g", 0, 0.5, 0.7383], ["Al", "1b", 0.5, 0.5, 0], ["Al", "1d", 0, 0, 0.5]]}}, "notes_on_the_results": {"notes": ["With a gap as narrow as this crystal's, r²SCAN can put the wrong valley lowest, as it does in Ge.", "The formation energy is relative to ω-Zr (lower in r²SCAN than its usual form), ω-Ti (lower in r²SCAN than its usual form), ferromagnetic bcc Fe, fcc Ir and fcc Al.", "No moments survive from a start with parallel spins.", "The band gap is indirect, from Γ to M. The least direct gap lies at Γ."]}, "run_times": {"relaxation_and_ground_state": ["The learned potential PET-OMat, first guess at the structure, which DFT may not use (8 atoms): 11 s on 4 vCPUs (AMD EPYC).", "r²SCAN single point, 4 runs (8 atoms): from 7 s (432 k-points) to 10 s (360 k-points) on 4 vCPUs (AMD EPYC), summing to 34 s.", "r²SCAN relaxation (8 atoms, 150 k-points, 4 steps): 12 s on 4 vCPUs (Intel Xeon).", "r²SCAN single point with band energies, 2 runs (8 atoms, 192 k-points): 10 s (bands at 20 k-points) and 18 s (bands at 123 k-points) on 4 vCPUs.", "r²SCAN+SOC single point with band energies (8 atoms, 96 k-points, bands at 10 k-points): 23 s on 4 vCPUs (Intel Xeon).", "Together these used 7.2 vCPU-minutes."]}}